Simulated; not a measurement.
{"formula": "Cr7TiO12", "space_group": "P1", "property": "electric field gradients and quadrupole couplings", "method": {"name": "r²SCAN+U (U = 1 eV on Cr and 1.4 eV on Ti)", "program": "dft", "known_error": "In our tests on 74 crystals, none a known magnet or with a U, 83 quadrupole couplings lay typically 10% from the measured ones, but small ones can be far off, and in four salts with nearly degenerate d orbitals Fe's Mössbauer splittings were mostly 1.6 to 3 times too large."}, "notes": ["The gradients are for atoms at rest. Vzz is the tensor's principal value of largest size. A coupling is the size of eQVzz/h, for the isotope's tabulated quadrupole moment Q (Stone, IAEA, INDC(NDS)-0833, 2021). A site's number counts its element's sites in the structure's order.", "The gradients are those of the magnetic state, whose order, uneven filling of the orbitals or slight distortion can give a site a gradient or an asymmetry that the structure's symmetry forbids. Where it makes a site's atoms differ, the largest is given. An NQR line leaves out the hyperfine field of that order, which would split it.", "The remaining notes are on the crystal's structure and ground state.", "In our tests on oxides, the gap in r²SCAN with a U missed measured ones by 0.5 eV on average, and was about as often too wide as too narrow.", "r²SCAN+U can choose the wrong magnetic order, or give one to a crystal that really has none."], "caution": "Some of these results are doubtful; see the notes after them.", "values": {"sites": {"Cr1": {"Vzz_1e21_V_per_m2": 0.3, "asymmetry": 0.65, "isotope": "53Cr", "quadrupole_coupling_size_MHz": 1.07, "highest_NQR_line_MHz": 0.571}, "Cr2": {"Vzz_1e21_V_per_m2": 0.48, "asymmetry": 0.45, "isotope": "53Cr", "quadrupole_coupling_size_MHz": 1.75, "highest_NQR_line_MHz": 0.906}, "Cr3": {"Vzz_1e21_V_per_m2": -1.25, "asymmetry": 0.44, "isotope": "53Cr", "quadrupole_coupling_size_MHz": 4.54, "highest_NQR_line_MHz": 2.34}, "Cr4": {"Vzz_1e21_V_per_m2": -1.67, "asymmetry": 0.16, "isotope": "53Cr", "quadrupole_coupling_size_MHz": 6.05, "highest_NQR_line_MHz": 3.04}, "Cr5": {"Vzz_1e21_V_per_m2": -0.3, "asymmetry": 0.32, "isotope": "53Cr", "quadrupole_coupling_size_MHz": 1.1, "highest_NQR_line_MHz": 0.56}, "Cr6": {"Vzz_1e21_V_per_m2": -0.73, "asymmetry": 0.58, "isotope": "53Cr", "quadrupole_coupling_size_MHz": 2.64, "highest_NQR_line_MHz": 1.39}, "Cr7": {"Vzz_1e21_V_per_m2": 1.02, "asymmetry": 0.77, "isotope": "53Cr", "quadrupole_coupling_size_MHz": 3.7, "highest_NQR_line_MHz": 2.03}, "Ti": {"Vzz_1e21_V_per_m2": 6.36, "asymmetry": 0.09, "Vzz_axis": "towards a neighbouring O", "isotope": "49Ti", "quadrupole_coupling_size_MHz": 38.0, "highest_NQR_line_MHz": 8.13}, "O1": {"Vzz_1e21_V_per_m2": -3.46, "asymmetry": 0.64, "isotope": "17O", "quadrupole_coupling_size_MHz": 2.14, "highest_NQR_line_MHz": 0.602}, "O2": {"Vzz_1e21_V_per_m2": -3.96, "asymmetry": 0.44, "isotope": "17O", "quadrupole_coupling_size_MHz": 2.45, "highest_NQR_line_MHz": 0.711}, "O3": {"Vzz_1e21_V_per_m2": -3.92, "asymmetry": 0.74, "isotope": "17O", "quadrupole_coupling_size_MHz": 2.43, "highest_NQR_line_MHz": 0.67}, "O4": {"Vzz_1e21_V_per_m2": -4.41, "asymmetry": 0.53, "isotope": "17O", "quadrupole_coupling_size_MHz": 2.73, "highest_NQR_line_MHz": 0.78}, "O5": {"Vzz_1e21_V_per_m2": -4.02, "asymmetry": 0.29, "isotope": "17O", "quadrupole_coupling_size_MHz": 2.49, "highest_NQR_line_MHz": 0.735}, "O6": {"Vzz_1e21_V_per_m2": -3.97, "asymmetry": 0.26, "isotope": "17O", "quadrupole_coupling_size_MHz": 2.45, "highest_NQR_line_MHz": 0.726}, "O7": {"Vzz_1e21_V_per_m2": -4.03, "asymmetry": 0.42, "isotope": "17O", "quadrupole_coupling_size_MHz": 2.5, "highest_NQR_line_MHz": 0.725}, "O8": {"Vzz_1e21_V_per_m2": -3.8, "asymmetry": 0.83, "isotope": "17O", "quadrupole_coupling_size_MHz": 2.35, "highest_NQR_line_MHz": 0.64}, "O9": {"Vzz_1e21_V_per_m2": -4.02, "asymmetry": 0.38, "isotope": "17O", "quadrupole_coupling_size_MHz": 2.49, "highest_NQR_line_MHz": 0.726}, "O10": {"Vzz_1e21_V_per_m2": -4.01, "asymmetry": 0.35, "isotope": "17O", "quadrupole_coupling_size_MHz": 2.48, "highest_NQR_line_MHz": 0.727}, "O11": {"Vzz_1e21_V_per_m2": -4.57, "asymmetry": 0.61, "isotope": "17O", "quadrupole_coupling_size_MHz": 2.83, "highest_NQR_line_MHz": 0.798}, "O12": {"Vzz_1e21_V_per_m2": -4.43, "asymmetry": 0.57, "isotope": "17O", "quadrupole_coupling_size_MHz": 2.74, "highest_NQR_line_MHz": 0.779}}}, "structure": {"cell": {"a": 4.989, "b": 5.392, "c": 7.365, "alpha": 96.07, "beta": 90.32, "gamma": 89.75}, "sites": [["Cr", "1a", 0, 0, 0], ["Cr", "1a", -0.0031, 0.0021, 0.5013], ["Cr", "1a", -0.0023, 0.3894, 0.8035], ["Cr", "1a", 0.4969, 0.8925, 0.3081], ["Cr", "1a", 0.4992, 0.8928, 0.8061], ["Cr", "1a", 0.4969, 0.5022, 0.5052], ["Cr", "1a", 0.4992, 0.5024, 0.9975], ["Ti", "1a", -0.0061, 0.3968, 0.2977], ["O", "1a", 0.1597, 0.3455, 0.0487], ["O", "1a", 0.1511, 0.0426, 0.7494], ["O", "1a", 0.1974, 0.7013, 0.4055], ["O", "1a", 0.3021, 0.1981, 0.4046], ["O", "1a", 0.3452, 0.5451, 0.7507], ["O", "1a", 0.3472, 0.8487, 0.0558], ["O", "1a", 0.652, 0.8481, 0.5572], ["O", "1a", 0.6459, 0.543, 0.2518], ["O", "1a", 0.6945, 0.1965, 0.9031], ["O", "1a", 0.8049, 0.6957, 0.903], ["O", "1a", 0.8412, 0.3464, 0.5589], ["O", "1a", 0.8473, 0.0327, 0.2482]], "relaxed_in": "r²SCAN+U (U = 1 eV on Cr and 1.4 eV on Ti)", "starting_structure": "a calculated one from the Materials Project"}, "ground_state": {"method": "r²SCAN+U", "program": "dft", "energy_above_hull_meV_per_atom": 11, "magnetic_order": "ferrimagnetic"}, "notes_on_the_results": {"notes": ["Where the asymmetry is near 1, Vzz's sign and axis say little.", "The remaining notes are on the crystal's structure and ground state.", "The lowest calculated mixture of competing phases rests on the fitted energy of Cr, with which that metal's compounds are usually off by 0.1 eV for each of its atoms, and seldom by over 0.3. Alloys and other metal-rich compounds of Cr are left out in r²SCAN+U, and one of them might lower the mixture.", "The electrons with a U may settle in several states, and this is the lowest that a search found in this cell."]}, "run_times": {"this_property": ["r²SCAN+U single point with electric field gradients (20 atoms, 200 k-points, spin-polarised): 84 s on 16 vCPUs (AMD EPYC)."]}}